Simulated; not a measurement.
{"step": "CHOH* → HCO* + H*", "face": "CoSi₂(110)", "about": "Part of a network of reactions for the thermal atomic layer deposition of CoSi2 on itself. The slab was cut from the crystal at rev-vdW-DF2's lattice (a = 5.349 Å), and is 7.6 Å thick, with its lowest 60% of atoms held and Co and Si outermost. In rev-vdW-DF2 its surface energy is 16% above that of the lowest face that was tried, (111), at chemical potentials midway between those of the film's equilibria with its two neighbouring solids. In rev-vdW-DF2's tests of this slab with Cl, CO and an adatom, a finer k-mesh than the energies' moved an energy of adsorption by up to 0.03 eV (1.8%), a wider cell (where the site was the same) by 0.02 eV (1.3%), and more held layers by 0.03 eV (1.8%), where the percentages are of those energies' mean size.", "method": "Plane-wave PAW DFT in our DFT code. rev-vdW-DF2 made the structures and vibrations, from starts that learned potentials proposed, and r²SCAN+rVV10, optB88-vdW and RPBE are single points on those structures. optB88-vdW is close kin to rev-vdW-DF2, so their agreement shows little, and RPBE has no dispersion, so it binds large fragments too weakly. A star marks what is adsorbed. Each fragment is alone in its cell on a clean face, where a film that grows is crowded and rough. Energies are electronic, with no zero-point energy unless they say so. The slab is Co30Si60, with its lowest 54 atoms held, in a cell of 1.21 nm² by 22.5 Å, with a dipole correction. Its k-mesh is 2×2 shifted for structures and 3×3 shifted for energies, which are extrapolated from a Gaussian smearing of 0.2 eV. Each energy had a search for lower electronic states. rev-vdW-DF2's also tested for a magnet, and the other methods have spin only where it found one. Wavenumbers are with the slab held still, so by the reduced mass the stretch of a bond to one of its atoms is too low, by up to about half where that atom is much the lighter. Reactants and products are each at their lowest found, and apart, from runs that aren't among those timed here. Atoms count as bonded within 1.22 times the sum of their covalent radii plus 0.1 Å, and hollows of different stacking aren't told apart.", "search": "The learned potential PET-MAD began 18 scans and 40 guesses with the bonds half made, and refined the lowest, which it also tried at 24 other places. Another learned potential climbed from 32 copies of the lowest tops. DFT tried 2 of the lowest paths, and a lower one may exist. Moves between sites and conformers are taken to be faster than the step. One calculator jumped between all these structures, which is the likely cause of any warning on its trajectory's energy.", "known_errors": ["Against 15 barriers of small molecules on Ru, Rh, Ir and NiAl, derived from measurements (three are those of functionals that match molecular beams, one of them RPBE), the mean absolute error was 0.41 eV (46% of the mean size) in rev-vdW-DF2, 0.50 (55%) in r²SCAN+rVV10, 0.35 (39%) in optB88-vdW and 0.16 (18%) in RPBE. On average rev-vdW-DF2 put the 7 from the gas 0.56 eV (77%) too low, the 5 splittings on the surface 0.29 eV (31%) too low and the 3 recombinations 0.28 eV (22%) too high. In rev-vdW-DF2, 29 differences between them of over 0.2 eV (0.87 on average) were 58% off, and 86% had the right sign. So rev-vdW-DF2 missed our pass mark (0.2 eV and 25%, with differences under 50% off and 85% right in sign). RPBE met it. Trends between faces are barely tested. No measured case had a halogen, a precursor or a large ligand, or was on Mo or a silicide.", "A random 162 steps were searched again on PET-MAD alone, about three times as hard and from another seed. In rev-vdW-DF2 its top was over 0.1 eV lower (about 14% of a typical barrier) in 24, and that much higher in 11. Only 10 of the lower ones were converged saddles that lead to the products, and those were at most 0.5 eV lower.", "As a test of the program alone, VASP made r²SCAN+rVV10 single points on the same structures for 1099 steps of smaller fragments without spin. Its barriers differed from our DFT code's by a mean 0.004 eV (0.6% of their mean size), and by at most 0.03."], "outcome": "The top is a saddle that was converged on DFT's forces, with a negative curvature along its mode. DFT relaxations from its two sides gave the structures before and after it. Those could stop at 0.05 eV/Å, so either may be a shelf and no true minimum.", "top_above_the_reactants_eV": {"rev-vdW-DF2": 0.53, "r²SCAN+rVV10": 0.53, "optB88-vdW": 0.6, "RPBE": 0.78, "range": "0.25 eV, 41% of their mean size (0.07 eV without RPBE)"}, "reaction_energy_eV": {"rev-vdW-DF2": -0.35, "r²SCAN+rVV10": -0.45, "optB88-vdW": -0.4, "RPBE": -0.22, "range": "0.23 eV, 65% of their mean size (0.10 eV without RPBE)", "signs": "agree"}, "rates": {"about": "By transition-state theory, at kT/h over the highest in free energy of the top and the two sides, with no tunnelling, diffusion or count of equivalent paths. Where two fragments meet, a constant is per site, and is to be multiplied by both coverages. The adsorbate's atoms vibrate harmonically on a rigid slab, with imaginary modes and those under 50 cm⁻¹ raised to that, which understates the entropy of what is loosely bound.", "°C": [200, 300, 400], "forward": {"rev-vdW-DF2_zero_point_change_to_the_top_eV": -0.19, "rev-vdW-DF2_prefactor_over_the_top_at_300_°C_per_s": "1.6e+12", "log10_rate_constant_per_s": {"rev-vdW-DF2": [8.6, 9.2, 9.7], "r²SCAN+rVV10": [8.5, 9.2, 9.7], "optB88-vdW": [7.8, 8.6, 9.2], "RPBE": [5.9, 7.0, 7.8], "range": [2.7, 2.2, 1.9], "range_without_RPBE": [0.8, 0.6, 0.5]}}, "backward": {"rev-vdW-DF2_zero_point_change_to_the_top_eV": -0.09, "rev-vdW-DF2_prefactor_over_the_top_at_300_°C_per_s": "4.3e+12", "log10_rate_constant_per_s": {"rev-vdW-DF2": [4.1, 5.7, 6.7], "r²SCAN+rVV10": [3.0, 4.7, 5.9], "optB88-vdW": [2.9, 4.6, 5.8], "RPBE": [2.8, 4.6, 5.8], "range": [1.3, 1.1, 0.9], "range_without_RPBE": [1.2, 1.1, 0.9]}}}, "in_rev-vdW-DF2": {"apart": {"CHOH*": "C to 2 Si", "HCO*": "C to 1 Si; O to 1 Si", "H*": "H to 1 Co and 1 Si"}, "along_the_path": {"before": {"eV_against_the_top_on_the_structures_mesh": -0.26, "parting_O3–H4_Å": 1.01, "bonded": "C to 1 Co and 1 Si; O to 1 Si"}, "top": {"eV_against_the_top_on_the_structures_mesh": 0.0, "parting_O3–H4_Å": 1.31, "bonded": "C to 1 Co and 1 Si; O to 1 Si"}, "after": {"eV_against_the_top_on_the_structures_mesh": -0.7, "parting_O3–H4_Å": 2.44, "bonded": "C to 1 Co and 1 Si; O to 1 Si; H to 1 Co and 1 Si"}}, "at_the_top": {"bonds_to_the_slab_Å": {"C1–Si(s)": [1.89], "C1–Co(s)": [1.98], "O3–Si(s)": [1.86]}, "own_bonds_Å": {"C1–H2": 1.1, "C1–O3": 1.44}, "bader_charge_e": -1.35, "bader_charges_e": {"C1": -0.43, "H2": 0.06, "O3": -1.19, "H4": 0.21}, "work_function_eV": {"clean": 5.09, "with_it": 4.96}, "d_band_centre_of_the_bonded_atoms_when_clean_eV": -1.17, "largest_move_of_a_slab_atom_Å": 0.28, "wavenumbers_cm-1": "1277i 259 312 375 449 560 726 811 868 964 1203 2984", "structure_Å": "C1 0.00 0.00 1.27; H2 -0.25 -0.28 2.30; O3 0.61 1.31 1.22; H4 1.87 1.44 0.88; Co(s) -1.54 0.09 0.04; Si(s) 0.52 -1.35 0.05; Si(s) -0.53 2.19 0.05"}}, "run_times": ["a search for a fragment's poses with the learned potential PET-MAD (94 atoms): 421 s on 16 vCPUs (Intel Xeon).", "a search for a step's saddles with the learned potential PET-MAD (94 atoms): 779 s on 16 vCPUs (AMD EPYC).", "rev-vdW-DF2 search for a saddle and its ends in our DFT code, with the learned potential PET-MAD choosing the steps (94 atoms): 770 s on 16 vCPUs (AMD EPYC).", "rev-vdW-DF2 relaxation of a slab in our DFT code (90 atoms): 25 s on 16 vCPUs (AMD EPYC).", "rev-vdW-DF2 single point on a slab in our DFT code, with a search for lower electronic states, 3 runs (90 to 94 atoms): 28 to 635 s each on 16 vCPUs (AMD EPYC, Intel Xeon).", "r²SCAN+rVV10 single point on a slab in our DFT code, with a search for lower electronic states, 2 runs (90 to 94 atoms): 198 to 234 s each on 16 vCPUs (Intel Xeon).", "optB88-vdW single point on a slab in our DFT code, with a search for lower electronic states, 2 runs (90 to 94 atoms): 46 to 130 s each on 16 vCPUs (Intel Xeon).", "RPBE single point on a slab in our DFT code, with a search for lower electronic states, 2 runs (90 to 94 atoms): 50 s each on 16 vCPUs (Intel Xeon).", "searches for saddles and their ends with a learned potential, and not DFT (94 atoms): 20 s on one shared H100.", "rev-vdW-DF2 force constants of an adsorbate by finite differences in our DFT code (94 atoms): 410 s on 16 vCPUs (Intel Xeon)."]}